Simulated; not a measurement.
{"formula": "MnRh2Zn6", "space_group": "C2/m", "property": "electric field gradients and quadrupole couplings", "method": {"name": "r²SCAN", "program": "dft", "known_error": "In our tests on 74 crystals, none a known magnet or with a U, 83 quadrupole couplings lay typically 10% from the measured ones, but small ones can be far off, and in four salts with nearly degenerate d orbitals Fe's Mössbauer splittings were mostly 1.6 to 3 times too large."}, "notes": ["The gradients are for atoms at rest. Vzz is the tensor's principal value of largest size. A coupling is the size of eQVzz/h, for the isotope's tabulated quadrupole moment Q (Stone, IAEA, INDC(NDS)-0833, 2021). A site's number counts its element's sites in the structure's order.", "The gradients are those of the magnetic state, whose order, uneven filling of the orbitals or slight distortion can give a site a gradient or an asymmetry that the structure's symmetry forbids. Where it makes a site's atoms differ, the largest is given. An NQR line leaves out the hyperfine field of that order, which would split it.", "The remaining notes are on the crystal's structure and ground state.", "r²SCAN can give a metal moments that are too large, or that the real one lacks, and can choose the wrong order."], "caution": "Some of these results are doubtful; see the notes after them.", "structure": {"cell": {"a": 11.658, "b": 3.673, "c": 6.115, "beta": 109.03}, "sites": [["Mn", "2a", 0, 0, 0], ["Rh", "4i", 0.439, 0, 0.6683], ["Zn", "4i", 0.1044, 0, 0.6607], ["Zn", "4i", 0.2226, 0, 0.335], ["Zn", "4i", 0.3363, 0, 0.0043]], "relaxed_in": "r²SCAN", "starting_structure": "a calculated one from the Alexandria database"}, "values": {"sites": {"Mn": {"Vzz_1e21_V_per_m2": 5.23, "asymmetry": 0.03, "Vzz_axis": "along a", "isotope": "55Mn", "quadrupole_coupling_size_MHz": 41.7, "highest_NQR_line_MHz": 12.5}, "Rh": {"Vzz_1e21_V_per_m2": -2.8, "asymmetry": 0.87}, "Zn1": {"Vzz_1e21_V_per_m2": 2.31, "asymmetry": 0.59, "isotope": "67Zn", "quadrupole_coupling_size_MHz": 6.82, "highest_NQR_line_MHz": 1.93}, "Zn2": {"Vzz_1e21_V_per_m2": -3.89, "asymmetry": 0.76, "isotope": "67Zn", "quadrupole_coupling_size_MHz": 11.5, "highest_NQR_line_MHz": 3.16}, "Zn3": {"Vzz_1e21_V_per_m2": 2.56, "asymmetry": 1.0, "isotope": "67Zn", "quadrupole_coupling_size_MHz": 7.57, "highest_NQR_line_MHz": 2.0}}}, "ground_state": {"method": "r²SCAN", "program": "dft", "energy_above_hull_meV_per_atom": 52, "magnetic_order": "antiferromagnetic"}, "notes_on_the_results": {"notes": ["By Löwdin's projections, Mn's d orbitals hold 5.64 electrons, and dxy + dx²−y² − (dxz + dyz)/2 − dz² is +0.04, with z along the axis of Vzz. These counts move charge from anions to cations, so they compare only between sites with like neighbours, and to about 0.03 electron. A positive imbalance makes Vzz more positive, but uneven p orbitals, which aren't counted, often outweigh it.", "At Rh, Zn1, Zn2 and Zn3, a coarser mesh of k-points may change the gradient by up to a quarter, or by 0.04 × 10²¹ V/m² where it is small.", "Where the asymmetry is near 1, Vzz's sign and axis say little."]}, "run_times": {"this_property": ["r²SCAN single point with electric field gradients, 2 runs (18 atoms, spin-polarised): 77 s (336 k-points) and 3.2 min (792 k-points) on 16 vCPUs (AMD EPYC).", "r²SCAN single point (18 atoms, 392 k-points, spin-polarised): 1.9 min on 16 vCPUs (AMD EPYC).", "Together these used 1.7 vCPU-hours."]}}